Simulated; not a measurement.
{"formula": "Zr2MnPd", "space_group": "P4/mmm", "property": "magnetocrystalline anisotropy and orbital moments", "method": {"name": "r²SCAN with spin–orbit coupling, in the projected form, by second variation, summed by tetrahedra", "program": "dft", "known_error": "On 20 ferromagnetic metals in our tests, given their measured structures and orders, it had the measured easy direction for 16 and the anisotropy constant within a factor of two for 10, but another order can reverse its sign. r²SCAN has no unique form for spins that can tilt. On 60 random magnets with small cells, in the DFT code but with smearing, older PAW data and coarser k-meshes, the spin–orbit part in its multicollinear form, which we trust less, differed from the projected form's by a median of 21%, and had the other sign for 6. In the projected form, second variation came within 10% of self-consistent runs for 56 of the 58 of those that had both."}, "notes": ["The anisotropy field is 2K/M, the magnetic hardness is √(K/μ₀M²), and the bound on the energy product is for a coercivity as large as that field.", "The anisotropy is for 0 K, and includes the dipolar energy. We haven't tested the orbital moments against measurements.", "The remaining notes are on the crystal's structure and ground state.", "r²SCAN can give a metal moments that are too large, or that the real one lacks, and can choose the wrong order."], "structure": {"cell": {"a": 3.159, "c": 7.464}, "sites": [["Zr", "2g", 0, 0, 0.2512], ["Mn", "1c", 0.5, 0.5, 0], ["Pd", "1d", 0.5, 0.5, 0.5]], "relaxed_in": "r²SCAN", "starting_structure": "a calculated one from the Alexandria database"}, "values": {"anisotropy_constant_MJ_per_m3": 0.27, "anisotropy_energy_meV_per_magnetic_atom": 0.13, "easy_axis": "c", "direction_is_clear_of_the_k_point_error": true, "anisotropy_field_T": 2.4, "magnetic_hardness_parameter": 2.05, "bound_on_the_energy_product_kJ_per_m3": 16, "spin_magnetisation_T": 0.28, "orbital_moments_μB": {"spins along c": {"Zr": -0.018, "Mn": -0.001, "Pd": 0.005}, "spins along a": {"Zr": -0.011, "Mn": 0.003, "Pd": 0.01}}}, "ground_state": {"method": "r²SCAN", "program": "dft", "energy_above_hull_meV_per_atom": 64, "magnetic_order": "ferrimagnetic"}, "notes_on_the_results": {"notes": ["Spin–orbit coupling is added to the collinear state by second variation. In r²SCAN the spin moments within atomic spheres are Zr −0.53, Mn 3.57, Pd −0.07 μB. The magnetic atoms are taken to be those of Mn.", "The easy axis is c. Spins at right angles to it, along a, cost 0.127 meV per magnetic atom more, so K = 0.272 MJ/m³, to within about 0.018 from the k-points and how they are summed.", "In meV per magnetic atom, the energy along a less that along c is made of +0.224 from spin–orbit coupling in second variation with smearing, −0.003 from removing the smearing and −0.095 from the dipolar fields between the atoms (without a sample's shape). Half the change in each element's spin–orbit energy is Zr +0.196, Mn −0.041, Pd +0.065. That splits what two elements cause together equally between them, and would add up to the first part if second order were exact.", "Orbital moments are means over a site's atoms, projected on orthogonalised (Löwdin) atomic orbitals, in second variation, and positive where parallel to the atom's spin.", "The dipolar part is summed over the spin density of the run without spin–orbit coupling. It leaves out each atom's field on itself, taking an atom to be all the points that lie nearest to it.", "In its projected form, r²SCAN sees the spin density only along the direction that is being tested, so a tilt of the spins away from that direction has no exchange field.", "The finest k-mesh has 3,888 points. The directions' energies are summed on it by tetrahedra, which have no smearing but converge more slowly with the k-mesh. The density, the spin and orbital moments and the elements' shares have a Gaussian smearing of 0.1 eV. The PAW data and the cutoff, of 528 eV, are the defaults of the DFT code."]}, "run_times": {"this_property": ["r²SCAN single point (4 atoms, 486 k-points, spin-polarised): 22 s on 4 vCPUs (Intel Xeon).", "NumPy and SciPy, dipolar sum over the spin density: 3 s on 4 vCPUs (Intel Xeon).", "r²SCAN single point with force-theorem magnetic anisotropy, continued from the converged state (4 atoms, 486 k-points, 3,888-point k-mesh for the non-self-consistent bands, spin-polarised): 2.7 min on 4 vCPUs (Intel Xeon).", "Together these used 12 vCPU-minutes."]}}